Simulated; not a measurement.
{"formula": "Ba2(CN2)BrCl", "space_group": "Cm", "property": "spin–orbit splittings at the band edges", "method": {"name": "r²SCAN with spin–orbit coupling", "program": "dft", "known_error": "In our tests on 11 semiconductors with no atom heavier than tellurium, r²SCAN's split-off energies were typically 5% under the measured ones (in Carrier and Wei, arXiv:cond-mat/0403409), while its gaps are usually too narrow, and its spin splittings have had only one test against measurement (Sakano et al., arXiv:1205.3005)."}, "notes": ["The bands, and so the gap, were made self-consistent with spin–orbit coupling, with no atom moved.", "Coordinates of k are in the reciprocal axes of the conventional cell.", "The remaining notes are on the crystal's structure and ground state.", "The gap in r²SCAN+rVV10 is typically 20 to 30% too narrow, by our tests."], "structure": {"cell": {"a": 10.203, "b": 4.607, "c": 7.613, "beta": 96.79}, "sites": [["Ba", "2a", 0, 0, 0], ["Ba", "2a", 0.3536, 0, 0.5566], ["C", "2a", 0.6765, 0, 0.7773], ["N", "2a", 0.5654, 0, 0.8257], ["N", "2a", 0.7877, 0, 0.7294], ["Br", "2a", 0.3091, 0, 0.1257], ["Cl", "2a", 0.042, 0, 0.4321]], "relaxed_in": "r²SCAN+rVV10", "starting_structure": "a calculated one from the Open Quantum Materials Database"}, "values": {"r²SCAN_gap_without_the_coupling_eV": 4.44, "r²SCAN_gap_with_the_coupling_eV": 4.44, "valence_top_at": "near k = (0.42, 0.5, 0.46)", "conduction_bottom_at": "Γ", "valence_spin_splitting_meV": 5, "valence_spin_splitting_coefficient_α_eV_Å": "under 0.05", "conduction_spin_splitting_meV": 0, "conduction_spin_splitting_coefficient_α_eV_Å": "under 0.05"}, "ground_state": {"method": "r²SCAN+rVV10", "program": "dft", "energy_above_hull_meV_per_atom": 11, "magnetic_order": "none"}, "notes_on_the_results": {"notes": ["Without the coupling, neither edge is a threefold level that lies clear of the other bands, so no split-off energy is given.", "Spins at the valence edge: the band's two branches lie 4.7 meV apart. The edge lies 0.066 Å⁻¹ from the zone-boundary point k = (0.5, 0.5, −0.5), where time reversal makes them meet, and under 1 meV higher than the band there. Near that point they have no splitting that is linear in k, or one with a coefficient under 0.05 eV Å. The fit gives about 0.037, which is too small to be resolved here.", "Spins at the conduction edge: the band's two branches lie within 1 meV of each other. Near Γ they have no splitting that is linear in k, or one with a coefficient under 0.05 eV Å. The fit gives about 0.005, which is too small to be resolved here."]}, "run_times": {"this_property": ["r²SCAN single point, 2 runs (7 atoms): 9 s (60 k-points) and 31 s (240 k-points) on 4 vCPUs (Intel Xeon).", "r²SCAN single point with band energies, 3 runs (7 atoms, 60 k-points): from 11 s (bands at 15 k-points) to 25 s (bands at 110 k-points) on 4 vCPUs (Intel Xeon), summing to 51 s.", "r²SCAN+SOC single point with band energies (7 atoms, 60 k-points, with a search for the band edges over many further k-points): 50 s on 16 vCPUs (Intel Xeon).", "Together these used 19 vCPU-minutes."]}}